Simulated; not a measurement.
{"material": "amorphous SiO₂/largely crystalline HfO₂ with an oxide layer of 75% Ga and 25% Nd", "family": "dipole layers between amorphous silica and largely crystalline hafnia", "design": {"dopant": "Ga", "codopant": "Nd", "share": 25}, "added_cations_1e14_per_cm2": {"Ga": 5.44, "Nd": 1.81}, "method": "Learned potentials made this structure. NEP89 quenched the two films, and PET-MAD relaxed them, and then, with every mass set to 25 u, melted the middle of the stack at 5000 K, held it at 3200 K for 4.5 ps, cooled it to 1400 K in 9 ps and then to 100 K, and relaxed it. r²SCAN in our DFT code at 500 eV (PAW, Γ point, dipole correction) then relaxed it for up to 12 steps, towards 0.12 eV/Å. Atoms tagged 0 stayed where the potentials put them, and those tagged 2 moved as one body. The undoped stacks' and crystalline oxides' values were calculated beforehand in our DFT code, with the same PAW files. A threshold shift is the vacuum step of a blank, which is the same stack with a layer of HfO₂, less this stack's. The learned potential is poor for open 4f shells, so it melted La in place of Nd, and only the DFT relaxation tells the two apart. There Nd is trivalent, with its 4f electrons held in the core, so their levels are left out of the gap.", "check_against_measurements": "This method missed its check: for six elements, differences between mean shifts were 0.32 V off, where 0.25 was allowed and predicting no change gives 0.44. That supports a large change's direction, and not its size. The other quantities are unchecked. No measured shift was compared for Ga. No measured shift was compared for Nd.", "limits": "There is no silicon channel, gate metal or fixed charge, and the layer was put at the interface by hand. The potentials have no explicit long-range electrostatics. PET-MAD's energies favour large dipoles more than r²SCAN's do, so it probably exaggerates differences between layers. The slab's free faces can set its gap. The melt's height is fixed by an assumed volume for each oxide, which the added thickness mostly repeats.", "note": "This is one small glass. Its step scatters from glass to glass by 0.6 to 1.2 V, depending on the layer, so only the mean of many is a prediction. A state's shares are as our DFT code divides it among the atoms, and another division would give other shares.", "caution": "Some of these results are doubtful; see the notes after them.", "zero_of_the_shifts": "The blank only adds HfO₂ to HfO₂, which should shift nothing, yet its vacuum step lies 0.26 ± 0.05 V from that of the stack with no layer, for an unknown cause. So the zero of these shifts is unsure by about that much, and those from the blank were mostly more negative than the measured ones. This layer's mean shift is negative from the blank and positive from the stack with no layer, so the calculation doesn't show which way it moves a threshold.", "threshold_shift_of_all_cells_V": {"mean": -0.177, "standard_error": 0.075, "cells": 128, "mean_from_the_stack_with_no_layer": 0.088}, "r2SCAN": {"vacuum_step_hafnia_less_silica_eV": -0.448, "slab_gap_eV": 3.74, "highest_filled_state_shares": {"Si": 0.0, "O": 0.95, "Hf": 0.05, "Ga": 0.0, "Nd": 0.0}, "lowest_empty_state_shares": {"Si": 0.09, "O": 0.6, "Hf": 0.02, "Ga": 0.23, "Nd": 0.06}, "threshold_shift_V": -1.33, "largest_force_left_eV_per_angstrom": 0.088, "dopants": {"Ga": {"effective_coordination_number": 3.71, "oxygen_bond_angstrom": 1.831, "share_of_its_oxygens_on_Si": 0.58, "share_of_its_oxygens_on_Hf": 0.42}, "Nd": {"effective_coordination_number": 5.2, "oxygen_bond_angstrom": 2.34, "share_of_its_oxygens_on_Si": 0.36, "share_of_its_oxygens_on_Hf": 0.64}}, "Si_O_Si_bridges": 41, "oxygens_on_one_Si": 14, "O_O_bonds": 0}, "structure_from_the_learned_potentials": {"cell_angstrom": [10.5, 10.5, 29.0], "elements": "Si O O Si O O O O O O O O O O Si O O O O Si O Si O Si O O O Si O O Si O Si Si O O O O O Si O O Si Si Si Si Si O O O O O O Si Si O O O Si Si Si Si O O O O O O Si Si O O O O O Hf O O Hf Hf O O O Hf Hf O Hf O Hf O O Hf O O O O O O O O O O Hf Hf O Hf O Hf Hf Hf O O Hf O O O O O O O O Hf O O O O O O Hf O O Hf O Hf Hf O Hf O Hf Hf Hf O O O O Ga Ga O O O O O Nd O Ga O Ga O Ga Ga O O O Nd", "tags": "01100000110010110111111101010010011001101110101111100110110000110000011012222112121222122211122222122121112111112111221112112121122211112221212211111111111111111111", "positions_angstrom": [[5.218, 5.362, 8.089], [1.877, 6.467, 11.459], [8.081, 5.218, 9.953], [4.324, 3.213, 6.201], [1.137, 1.319, 6.016], [6.629, 0.207, 6.219], [0.399, 10.289, 8.171], [4.559, 6.758, 7.53], [4.009, 5.38, 12.623], [0.943, 1.349, 12.794], [2.836, 3.386, 5.559], [2.194, 7.564, 6.746], [0.868, 8.693, 10.256], [7.838, 1.337, 8.336], [0.909, 2.839, 9.285], [10.191, 6.57, 9.918], [4.456, 1.588, 6.329], [8.801, 8.839, 9.565], [6.82, 6.392, 11.957], [2.52, 2.368, 16.041], [5.51, 5.407, 9.699], [4.615, 9.691, 9.523], [3.891, 10.36, 10.807], [6.973, 2.442, 11.872], [0.028, 6.51, 5.598], [7.629, 9.069, 12.131], [10.154, 7.907, 7.752], [0.543, 7.29, 11.059], [5.563, 3.87, 5.324], [4.366, 4.037, 7.623], [1.899, 2.419, 12.12], [4.326, 9.26, 6.378], [7.028, 4.199, 6.026], [9.545, 5.28, 9.254], [10.103, 7.511, 12.344], [3.38, 8.829, 8.742], [7.637, 2.713, 6.235], [6.09, 9.054, 10.014], [9.639, 4.906, 15.197], [1.472, 2.885, 6.295], [1.804, 6.058, 14.085], [6.415, 9.916, 14.777], [4.908, 9.31, 14.547], [0.607, 7.782, 6.428], [2.433, 5.54, 12.678], [0.201, 0.11, 6.549], [7.614, 9.421, 10.515], [1.895, 2.51, 10.494], [3.461, 2.081, 12.396], [8.202, 0.406, 10.686], [4.183, 10.365, 13.442], [1.792, 2.91, 7.887], [9.182, 0.542, 6.238], [6.702, 5.183, 10.802], [8.613, 1.601, 9.699], [9.522, 5.233, 7.648], [6.348, 3.961, 11.841], [10.152, 1.814, 9.334], [10.381, 8.952, 8.984], [7.81, 1.194, 6.734], [5.103, 0.162, 6.771], [3.623, 8.076, 7.317], [0.151, 4.2, 9.677], [2.465, 0.995, 15.296], [5.194, 0.178, 8.378], [0.514, 9.245, 5.714], [6.644, 5.122, 7.321], [0.252, 3.848, 5.822], [9.777, 5.136, 6.06], [4.344, 0.766, 12.1], [1.636, 4.005, 12.701], [8.309, 4.967, 5.339], [5.43, 2.336, 18.125], [5.455, 8.538, 21.851], [5.456, 5.819, 21.666], [1.958, 7.074, 23.248], [1.957, 5.82, 21.666], [0.207, 8.675, 16.041], [8.939, 6.009, 19.636], [5.453, 1.818, 23.24], [7.201, 9.901, 20.013], [3.703, 0.525, 23.604], [3.63, 1.994, 19.864], [7.204, 9.656, 22.137], [0.205, 4.411, 22.154], [1.952, 3.294, 21.858], [3.784, 8.769, 18.011], [7.202, 2.966, 23.674], [8.952, 1.818, 23.242], [8.955, 3.297, 21.861], [8.242, 7.166, 14.406], [3.734, 3.488, 18.488], [7.088, 3.777, 16.28], [7.204, 8.22, 23.67], [1.948, 0.57, 21.653], [8.959, 5.825, 21.672], [8.952, 0.572, 21.653], [1.957, 8.54, 21.85], [7.224, 1.894, 19.864], [0.203, 2.965, 23.676], [5.453, 0.568, 21.652], [5.284, 4.861, 17.9], [3.705, 4.408, 22.147], [1.965, 0.802, 19.538], [0.129, 4.775, 19.99], [5.411, 6.184, 19.51], [3.706, 8.222, 23.669], [1.957, 6.196, 19.476], [7.18, 3.337, 18.369], [8.0, 5.646, 15.901], [8.956, 9.785, 18.049], [1.248, 3.283, 15.598], [5.456, 7.072, 23.249], [7.293, 7.229, 19.636], [3.797, 4.74, 20.061], [2.274, 2.182, 17.673], [7.202, 0.524, 23.609], [3.708, 5.777, 23.621], [3.722, 7.253, 19.718], [0.263, 1.889, 19.532], [3.728, 9.926, 19.889], [3.706, 9.657, 22.133], [7.167, 4.66, 19.983], [2.151, 4.803, 18.096], [7.206, 5.777, 23.627], [5.45, 7.54, 17.931], [8.956, 8.543, 21.859], [0.285, 9.893, 19.96], [8.978, 0.789, 19.492], [5.455, 3.293, 21.855], [0.213, 5.778, 23.63], [1.952, 1.818, 23.241], [8.643, 5.052, 17.86], [5.445, 0.841, 19.573], [7.103, 8.758, 18.289], [4.941, 7.994, 13.62], [0.207, 9.659, 22.135], [0.2, 0.524, 23.61], [8.958, 7.075, 23.255], [0.428, 8.833, 18.054], [7.205, 4.411, 22.152], [6.029, 5.592, 14.911], [3.703, 2.966, 23.67], [0.21, 8.221, 23.668], [9.213, 10.016, 14.373], [7.665, 0.103, 13.63], [8.955, 8.563, 15.484], [5.801, 1.32, 11.65], [8.754, 2.172, 17.933], [5.56, 10.068, 18.012], [10.488, 7.218, 19.245], [3.844, 3.336, 16.063], [1.258, 10.039, 14.243], [2.001, 10.09, 17.924], [8.305, 7.43, 12.64], [8.093, 7.57, 16.838], [0.769, 4.655, 14.535], [4.011, 9.092, 15.882], [5.382, 6.315, 13.348], [5.36, 4.306, 16.031], [7.975, 2.758, 10.602], [2.077, 7.574, 17.924], [7.701, 1.877, 13.191], [0.126, 3.532, 17.842]]}, "structure_after_r2SCAN": {"cell_angstrom": [10.5, 10.5, 29.0], "elements": "Si O O Si O O O O O O O O O O Si O O O O Si O Si O Si O O O Si O O Si O Si Si O O O O O Si O O Si Si Si Si Si O O O O O O Si Si O O O Si Si Si Si O O O O O O Si Si O O O O O Hf O O Hf Hf O O O Hf Hf O Hf O Hf O O Hf O O O O O O O O O O Hf Hf O Hf O Hf Hf Hf O O Hf O O O O O O O O Hf O O O O O O Hf O O Hf O Hf Hf O Hf O Hf Hf Hf O O O O Ga Ga O O O O O Nd O Ga O Ga O Ga Ga O O O Nd", "tags": "01100000110010110111111101010010011001101110101111100110110000110000011012222112121222122211122222122121112111112111221112112121122211112221212211111111111111111111", "positions_angstrom": [[5.218, 5.362, 8.089], [2.029, 6.536, 11.337], [8.118, 5.261, 9.918], [4.324, 3.213, 6.201], [1.137, 1.319, 6.016], [6.629, 0.207, 6.219], [0.399, 10.289, 8.171], [4.559, 6.758, 7.53], [4.197, 5.497, 12.481], [1.053, 1.492, 12.754], [2.836, 3.386, 5.559], [2.194, 7.564, 6.746], [0.892, 8.724, 10.232], [7.838, 1.337, 8.336], [0.935, 2.852, 9.284], [10.284, 6.576, 9.868], [4.456, 1.588, 6.329], [8.806, 8.83, 9.546], [6.927, 6.468, 11.891], [2.744, 2.614, 15.952], [5.538, 5.431, 9.687], [4.623, 9.695, 9.521], [3.921, 10.428, 10.774], [7.053, 2.503, 11.827], [0.028, 6.51, 5.598], [7.724, 9.105, 12.098], [10.154, 7.907, 7.752], [0.642, 7.294, 11.007], [5.563, 3.87, 5.324], [4.366, 4.037, 7.623], [2.025, 2.532, 12.07], [4.326, 9.26, 6.378], [7.028, 4.199, 6.026], [9.583, 5.293, 9.248], [10.217, 7.44, 12.304], [3.38, 8.829, 8.742], [7.637, 2.713, 6.235], [6.106, 9.079, 10.019], [9.788, 5.081, 14.904], [1.472, 2.885, 6.295], [2.056, 6.194, 13.98], [6.548, 10.047, 14.64], [5.052, 9.435, 14.434], [0.607, 7.782, 6.428], [2.623, 5.643, 12.567], [0.201, 0.11, 6.549], [7.639, 9.449, 10.496], [1.973, 2.558, 10.447], [3.591, 2.203, 12.312], [8.27, 0.421, 10.658], [4.248, 10.476, 13.371], [1.792, 2.91, 7.887], [9.182, 0.542, 6.238], [6.751, 5.24, 10.777], [8.655, 1.616, 9.67], [9.522, 5.233, 7.648], [6.44, 4.019, 11.819], [10.193, 1.815, 9.303], [10.381, 8.952, 8.984], [7.81, 1.194, 6.734], [5.103, 0.162, 6.771], [3.623, 8.076, 7.317], [0.162, 4.196, 9.688], [2.698, 1.258, 15.19], [5.194, 0.178, 8.378], [0.514, 9.245, 5.714], [6.644, 5.122, 7.321], [0.252, 3.848, 5.822], [9.777, 5.136, 6.06], [4.426, 0.859, 12.029], [1.807, 4.124, 12.618], [8.309, 4.967, 5.339], [5.735, 2.568, 17.975], [5.767, 8.79, 21.688], [5.769, 6.071, 21.503], [2.271, 7.326, 23.085], [2.27, 6.072, 21.503], [0.513, 8.896, 15.896], [9.233, 6.243, 19.467], [5.765, 2.07, 23.077], [7.509, 10.138, 19.843], [4.016, 0.777, 23.441], [3.941, 2.235, 19.724], [7.516, 9.908, 21.974], [0.518, 4.663, 21.991], [2.265, 3.545, 21.695], [4.072, 8.973, 17.892], [7.514, 3.217, 23.511], [9.264, 2.07, 23.079], [9.267, 3.548, 21.698], [8.379, 7.374, 14.354], [4.033, 3.724, 18.356], [7.367, 3.953, 16.142], [7.516, 8.472, 23.507], [2.261, 0.822, 21.49], [9.271, 6.076, 21.509], [9.264, 0.823, 21.49], [2.269, 8.792, 21.687], [7.532, 2.124, 19.709], [0.515, 3.217, 23.512], [5.766, 0.819, 21.489], [5.581, 5.087, 17.74], [4.017, 4.66, 21.984], [2.281, 1.036, 19.39], [0.436, 5.015, 19.826], [5.722, 6.414, 19.352], [4.019, 8.474, 23.506], [2.246, 6.425, 19.323], [7.51, 3.539, 18.219], [8.25, 5.82, 15.776], [9.259, 10.013, 17.876], [1.448, 3.534, 15.581], [5.768, 7.324, 23.086], [7.601, 7.466, 19.493], [4.116, 4.985, 19.904], [2.538, 2.412, 17.58], [7.514, 0.776, 23.446], [4.021, 6.029, 23.458], [4.027, 7.486, 19.546], [0.567, 2.121, 19.426], [4.032, 10.168, 19.741], [4.018, 9.908, 21.97], [7.477, 4.897, 19.812], [2.451, 5.034, 17.96], [7.518, 6.029, 23.464], [5.767, 7.761, 17.773], [9.268, 8.795, 21.696], [0.583, 10.129, 19.794], [9.284, 1.012, 19.331], [5.768, 3.544, 21.692], [0.525, 6.029, 23.467], [2.264, 2.07, 23.078], [8.992, 5.22, 17.697], [5.747, 1.074, 19.408], [7.408, 8.985, 18.143], [5.048, 8.132, 13.486], [0.519, 9.91, 21.972], [0.513, 0.775, 23.447], [9.27, 7.327, 23.092], [0.727, 9.06, 17.929], [7.517, 4.662, 21.989], [6.258, 5.753, 14.79], [4.015, 3.218, 23.507], [0.522, 8.473, 23.505], [9.441, 10.134, 14.23], [7.856, 0.18, 13.551], [9.261, 8.71, 15.382], [5.891, 1.375, 11.574], [9.079, 2.376, 17.782], [5.851, 10.289, 17.854], [10.779, 7.456, 19.115], [4.078, 3.557, 15.933], [1.493, 10.27, 14.215], [2.298, 10.311, 17.785], [8.424, 7.478, 12.577], [8.464, 7.73, 16.777], [0.968, 4.832, 14.439], [4.183, 9.24, 15.776], [5.514, 6.454, 13.284], [5.634, 4.455, 15.914], [8.033, 2.795, 10.541], [2.355, 7.795, 17.782], [7.813, 1.951, 13.122], [0.446, 3.737, 17.823]]}, "notes_on_the_results": {"known_limit": "Where our DFT code holds a lanthanide's 4f shell in the core, it uses pslibrary's PAW files with an added f projector. That projector was set by agreement with VASP, so a repeat in VASP isn't wholly independent. "}, "run_times": ["melt and quench of 2 cells with the learned potential PET-MAD, 64 runs (164 atoms): 2,640 to 5,559 s each on 4 vCPUs (AMD EPYC, Intel Xeon).", "r²SCAN relaxation in our DFT code, 128 runs (164 atoms): 117 to 1,167 s each on 16 vCPUs (AMD EPYC, Intel Xeon).", "HSE06 single point in our DFT code, 4 runs (164 atoms): 481 to 775 s each on 16 vCPUs (AMD EPYC, Intel Xeon)."]}